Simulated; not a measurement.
{"formula": "Ca2Sc2Ge2O", "space_group": "I4/mmm", "property": "band gap", "method": {"name": "HSE06, without phonons or spin–orbit coupling", "program": "dft", "known_error": "In our tests HSE06 closed several narrow gaps, of up to 0.3 eV, and an optical one of 0.75 eV. A zero can also be false where the real crystal has a lower symmetry."}, "notes": ["The calculation keeps the crystal's symmetry, so it could miss a gap that needs orbitals or charges to order, or atoms to pair."], "caution": "The crystal's structure or ground state is in some doubt; see the notes after the results.", "values": {"band_gap_eV": 0.0}, "structure": {"cell": {"a": 4.316, "c": 15.479}, "sites": [["Ca", "4e", 0, 0, 0.172], ["Sc", "4c", 0, 0.5, 0], ["Ge", "4e", 0, 0, 0.375], ["O", "2a", 0, 0, 0]], "relaxed_in": "r²SCAN", "starting_structure": "a guess, made by putting other elements into another crystal's structure, and relaxing or resizing it with learned potentials"}, "ground_state": {"method": "r²SCAN", "program": "dft", "energy_above_hull_meV_per_atom": 0, "band_gap_eV": 0.0, "magnetic_order": "none"}, "notes_on_the_results": {"notes": ["The valence and conduction bands overlap, by at least 0.09 eV.", "The remaining notes are on the crystal's structure and ground state.", "The ground state's bands, in r²SCAN, touch or overlap only slightly, and that functional can close a real gap."]}, "run_times": {"this_property": ["HSE06 single point with band energies (7 atoms, 147 k-points, bands at 8 k-points): 2.3 min on 16 vCPUs (AMD EPYC)."]}}